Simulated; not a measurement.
{"formula": "BaY2F8", "space_group": "C2/m", "property": "band gap", "method": {"name": "HSE06, without phonons or spin–orbit coupling, but for the values that name the coupling", "program": "dft"}, "notes": ["Coordinates of k are in the reciprocal axes of the conventional cell."], "values": {"band_gap_eV": 9.5, "gap_type": "indirect", "valence_top_at": "zone-boundary point k = (0, 1, 0.5)", "conduction_bottom_at": "Γ", "least_direct_gap_eV": 9.58, "least_direct_gap_at": "Γ", "band_gap_with_spin_orbit_eV": 9.5}, "structure": {"cell": {"a": 6.979, "b": 10.497, "c": 4.267, "beta": 99.88}, "sites": [["Ba", "2a", 0, 0, 0], ["Y", "4h", 0, 0.3239, 0.5], ["F", "4g", 0, 0.2587, 0], ["F", "4i", 0.3913, 0, 0.2216], ["F", "8j", 0.1873, 0.1398, 0.5629]], "relaxed_in": "r²SCAN", "starting_structure": "a calculated one from the Materials Project"}, "ground_state": {"method": "r²SCAN", "program": "dft", "energy_above_hull_meV_per_atom": 0, "band_gap_eV": 7.98, "magnetic_order": "none"}, "notes_on_the_results": {"notes": ["Spin–orbit coupling doesn't change the gap in r²SCAN on this structure, and so is taken not to change HSE06's."], "on_the_method": {"known_error": "In our tests on 19 halides to which it gave over 6 eV, HSE06 was 2 eV narrower than the measured gap on average."}}, "run_times": {"this_property": ["HSE06 single point with band energies (11 atoms, 36 k-points, bands at 6 k-points): 12 s on 16 vCPUs (AMD EPYC).", "r²SCAN+SOC single point with band energies (11 atoms, 72 k-points, with a search for the band edges over many further k-points): 11 s on 16 vCPUs (AMD EPYC).", "Together these used 6.1 vCPU-minutes.", "Of these, the runs added for a study of the band edges with spin–orbit coupling (methods run: r²SCAN+SOC) used 2.9 vCPU-minutes.", "A calculation may also rest on runs that weren't added for it."]}}